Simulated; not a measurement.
{"material": "a (110) superlattice of rock-salt MgO and BeO, with 1 and 1 planes of cations in turn, stress-free", "wanted": "its permittivity, soft modes and gap, as a capacitor's dielectric", "series": ["a (hkl) superlattice of rock-salt MgO and BeO, with 1 and 1 planes of cations in turn, stress-free: the layers' plane changes", "a (110) superlattice of rock-salt MgO and another oxide, with 1 and 1 planes of cations in turn, stress-free: that oxide changes", "a (110) superlattice of rock-salt MgO and BeO, stress-free: the number of planes of each changes"], "method": "Plane-wave PAW DFT in VASP 6.6.1 (a patched build, r10), at 0 K and without spin, in a neutral periodic cell, Mg₂Be₂O₄. It has a cutoff of 600 eV, mostly the GW potentials, a correction for Pulay stress, and 27 k-points, moved a quarter of a step off Γ. The learned potential PET-MAD searched for distortions from 34 shaken starts, and PBEsol relaxed its lowest minimum. Each functional relaxed the atoms and the lattice itself, and went on downhill wherever a vibration at Γ was unstable, alone or with a strain, whose stiffness was taken from the learned potential. So only distortions with this cell's period were tried. PBEsol then relaxed the cell again from the lowest minimum of at least eight more searches, each four times as long as the first and from another seed. None ended in another form of this phase that was clearly lower. Lower forms may remain. Force constants are by central differences: along all 21 directions in PBEsol, and along the soft and polar ones (7 in r²SCAN+rVV10 and 7 in the LDA) in the others, with PBEsol's between the rest. Optical permittivities and Born charges are by perturbation theory, which VASP doesn't have for meta-GGAs. So each permittivity that is labelled r²SCAN+rVV10 has that functional's structure and forces, but PBEsol's optical part and Born charges on that structure. For fields of 1 MV/cm, the atoms are relaxed at fixed strain under the field's forces on their zero-field Born charges, with the symmetry that the field leaves. Gaps are on a finer mesh through Γ. A hybrid's is for the r²SCAN+rVV10 structure, as PBEsol's gap there plus the hybrid's change from it on a coarse mesh. The dielectric-dependent hybrid is PBE0 with its share of exact exchange set to 1 over PBEsol's mean optical permittivity there.", "definitions": "Permittivities are relative and at fixed strain, for one domain with classical ions at 0 K, and have no part from moving walls, hopping defects or carriers. a, b and c are the conventional axes of the ideal rock-salt structure, as this cell deforms them. Where it shears them, values along a, b and c are along the three perpendicular directions that lie nearest to them. A mean is a third of the trace. A numerical range is for every force constant being 0.1 eV/Å² stiffer or softer, and a permittivity is given as over a value where a direction that carries a dipole is too flat to resolve. The permittivity between two fields is the change in electric displacement over the change in field, each applied to the relaxed cell. An axis's soft mode is the lowest transverse vibration that gives at least a tenth of the ions' permittivity along it, or else the one that gives most. Where several give about a tenth, a slight change in the forces can change which that is. A negative frequency is an imaginary one. A polar distortion is one that allows a polarisation which the ions on their ideal sites wouldn't, and may be only a dopant's off-centring. Shifts are from the nearest ideal sites, less the anions' mean shift. Their polarisation has no part from the electrons, and includes that of the atoms that move around a dopant or vacancy, which isn't ferroelectricity. Space groups hold within 0.012 Å, and coordinations are Hoppe's effective ones. A cell's framework is the bonds of the cations on Mg's sites, up to 1.3 times each one's mean length. The cell counts as its phase while it keeps most of the ideal framework's bonds, gains few others, and keeps roughly its shape, so it may be tilted, distorted, or rebuilt around a dopant.", "known_errors": ["Against measurements, where the first method is judged by marks that were set beforehand. In these checks alone, a cell with any polar distortion counts as having a 1/ε of 0, since none of the measured crystals is ferroelectric.", "1/ε of rock-salt oxides at room temperature, in r²SCAN+rVV10, PBEsol and the LDA: 4 values are off by a mean 20%, 32% and 29%, or with signs −18%, −32% and −27% (mark 20%). That passes.", "1/ε between undoped oxides or their axes, in r²SCAN+rVV10, PBEsol and the LDA: 20 changes are off by 23%, 24% and 26% of their mean size (mark 50%); the sign is right in 20, 20 and 20 of 20 (mark 80%). That passes. Scored again afterwards, with each polar cell's own permittivity: 20 changes are off by 24%, 26% and 26% of their mean size; the sign is right in 20, 19 and 20 of 20.", "The permittivity in a field has no check against measurements for such oxides.", "Undoped oxides' soft modes at room temperature, in r²SCAN+rVV10, PBEsol and the LDA: 11 values are off by a mean 17%, 27% and 15%, or with signs −14%, −27% and −9% (mark 15%). That misses.", "Undoped oxides' lattice constants at room temperature, in r²SCAN+rVV10, PBEsol and the LDA: 12 values are off by a mean 0.2%, 0.3% and 1.2%, or with signs −0.2%, −0.3% and −1.2% (mark 0.5%). That passes.", "Undoped oxides' optical permittivity, which for the first method is PBEsol's on its structure, in r²SCAN+rVV10, PBEsol and the LDA: 7 values are off by a mean 15%, 16% and 15%, or with signs 15%, 16% and 15% (mark 10%). That misses.", "Undoped oxides' gaps, mostly optical ones, in HSE06, the dielectric-dependent hybrid, r²SCAN+rVV10, PBEsol and the LDA: 18 values are off by a mean 8%, 6%, 29%, 42% and 40%, or with signs −2.6%, 3.0%, −29%, −42% and −40% (mark 10%); 11 changes are off by 38%, 20%, 38%, 48% and 43% of their mean size (mark 50%); the sign is right in 10, 11, 10, 9 and 10 of 11 (mark 80%). That passes.", "No superlattice has a check against measurements.", "Measured films of about Mg₁₃Be₃O₁₆ have a permittivity of 18 (Lee and others), nearly twice MgO's, which this method misses: r²SCAN+rVV10 gives about 9.6, against MgO's 9.5.", "A finer k-mesh moved a soft mode's force constant by up to 0.1 eV/Å² in rutile, anatase and SrTiO₃, which is about 3% of a permittivity of 100, and 30% of one of 1,000. Equivalent axes can differ by as much. Four cases were repeated whole on finer meshes, which moved their gaps by under 1%.", "In the first 63 repeats in Quantum ESPRESSO, with other potentials, PBEsol's 1/ε differed by a median 3%. Soft crystals differed more: KTaO₃'s permittivity was about 330 here and 2,500 there, and BaO's 109 and 75.", "The learned potential slightly favours polar forms. Of the first 135 cells that were searched again from another seed, two ended lower, by 1 and 4 meV per formula unit. "], "doubts": ["Some of these results are doubtful; see the notes after them."], "static_permittivity_normal_to_the_layers": {"r²SCAN+rVV10": 7.67, "PBEsol": 8.09, "LDA": 7.73}, "static_permittivity_along_a_b_c": {"r²SCAN+rVV10": [8.19, 7.17, 7.51], "PBEsol": [8.52, 7.68, 7.67], "LDA": [8.21, 7.28, 7.6]}, "mean_static_permittivity": {"r²SCAN+rVV10": 7.62, "PBEsol": 7.96, "LDA": 7.69}, "principal_static_permittivities": {"r²SCAN+rVV10": [6.83, 7.84, 8.19], "PBEsol": [7.11, 8.24, 8.52], "LDA": [6.82, 8.05, 8.21]}, "optical_permittivity_along_a_b_c": {"PBEsol on the r²SCAN+rVV10 structure": [3.07, 3.01, 3.1], "PBEsol": [3.08, 3.02, 3.11], "LDA": [3.06, 3.01, 3.09]}, "normal to the layers": {"static_permittivity's_numerical_range": {"r²SCAN+rVV10": [7.63, 7.71], "PBEsol": [8.04, 8.14], "LDA": [7.69, 7.77]}, "permittivity_between_fields_of_±1_MV_per_cm": {"r²SCAN+rVV10": 7.66, "PBEsol": 8.09, "LDA": 7.73}, "polarisation_gained_in_each_field_uC_per_cm2": {"r²SCAN+rVV10": [0.59, 0.59], "PBEsol": [0.63, 0.63], "LDA": [0.6, 0.6]}, "energy_stored_in_each_field_J_per_cm3": {"r²SCAN+rVV10": [0.29, 0.3], "PBEsol": [0.31, 0.31], "LDA": [0.3, 0.3]}}, "soft_mode_along_a_b_c_per_cm": {"r²SCAN+rVV10": [236, 330, 414], "PBEsol": [227, 313, 393], "LDA": [235, 324, 419]}, "its_share_of_the_ions'_permittivity": {"r²SCAN+rVV10": [0.13, 0.13, 0.54], "PBEsol": [0.13, 0.21, 0.33], "LDA": [0.12, 0.16, 0.47]}, "the_cell's_lowest_and_highest_optical_vibration_per_cm": {"PBEsol": [227, 918]}, "gap_eV": {"r²SCAN+rVV10": 5.63, "PBEsol": 4.7, "LDA": 4.96, "HSE06": 6.69, "dielectric-dependent hybrid": 8.21}, "dielectric-dependent_hybrid's_share_of_exact_exchange": 0.327, "space_group": {"r²SCAN+rVV10": "P2_1, with a polar distortion", "PBEsol": "P2_1, with a polar distortion", "LDA": "P2_1, with a polar distortion"}, "a_b_c_A": {"r²SCAN+rVV10": [4.211, 4.217, 4.076], "PBEsol": [4.231, 4.264, 4.071], "LDA": [4.181, 4.175, 4.034]}, "angles_deg": {"r²SCAN+rVV10": [92.4, 90.0, 90.0], "PBEsol": [92.3, 90.0, 90.0], "LDA": [92.0, 90.0, 90.0]}, "volume_per_formula_unit_A3": {"r²SCAN+rVV10": 18.08, "PBEsol": 18.35, "LDA": 17.6}, "mean_polar_shift_of_Mg_along_a_b_c_A": {"r²SCAN+rVV10": [0.155, 0.0, 0.0], "PBEsol": [0.16, 0.0, 0.0], "LDA": [0.153, 0.0, 0.0]}, "polarisation_of_the_ions'_shifts_by_formal_charges_uC_per_cm2": {"r²SCAN+rVV10": 57.5, "PBEsol": 56.8, "LDA": 57.3}, "what_explains_them_in_r²SCAN+rVV10": {"by_element": {"Mg": {"mean_bond_A": 2.094, "shortest_bond_A": 2.022, "coordination": 5.8, "largest_shift_A": 0.17, "mean_PBEsol_born_charge_along_a_b_c_e": [2.0, 2.02, 1.94]}, "Be": {"mean_bond_A": 1.559, "shortest_bond_A": 1.55, "coordination": 3.0, "largest_shift_A": 0.78, "mean_PBEsol_born_charge_along_a_b_c_e": [1.84, 1.51, 1.83]}, "O": {"largest_shift_A": 0.27, "mean_PBEsol_born_charge_along_a_b_c_e": [-1.92, -1.76, -1.89]}}, "framework's_bonds": {"ideal": 24, "lost": 6, "new": 0}, "valence_edge": {"over_the_mean_potential_at_the_oxygen_cores_eV": 121.25, "elements'_shares": {"O": 0.94}}, "conduction_edge": {"over_the_mean_potential_at_the_oxygen_cores_eV": 126.88, "elements'_shares": {"O": 0.5, "Be": 0.34, "Mg": 0.16}}}, "changes": {"from": "rock-salt MgO, stress-free", "1000 over the mean static permittivity": {"r²SCAN+rVV10": 25.5, "PBEsol": 26.6, "LDA": 23.7, "methods_agree_on_the_sign": "yes"}, "the gap, in eV": {"r²SCAN+rVV10": -0.12, "PBEsol": 0.05, "LDA": -0.08, "HSE06": 0.03, "dielectric-dependent hybrid": 0.1, "methods_agree_on_the_sign": "no"}}, "r²SCAN+rVV10_structure": {"cell_A": [[4.211, 0.0, 0.0], [0.0, 4.217, -0.086], [0.0, -0.085, 4.075]], "fractional_positions": {"Mg": "0.9982 0.9812 0.9981; 0.4982 0.5188 0.0019", "Be": "0.0789 0.3882 0.5901; 0.5789 0.1118 0.4099", "O": "0.4326 0.4437 0.5042; 0.4904 0.9979 0.0512; 0.9904 0.5021 0.9488; 0.9326 0.0563 0.4958"}}, "notes_on_the_results": {"doubts": ["From one start PBEsol relaxed the rock-salt cell into another structure, 200 meV per formula unit lower."]}, "run_times": ["a search with the learned potential PET-MAD, 3 runs (8 to 16 atoms): 26 to 81 s each on 16 vCPUs (AMD EPYC, Intel Xeon).", "PBEsol relaxation in VASP, 9 runs (8 to 16 atoms): 9 to 248 s each on 16 vCPUs (AMD EPYC, Intel Xeon).", "PBEsol forces on displaced atoms in VASP, 2 runs (8 to 16 atoms): 86 to 215 s each on 16 vCPUs (AMD EPYC).", "r²SCAN+rVV10 relaxation in VASP, 3 runs (8 to 16 atoms): 57 to 439 s each on 16 vCPUs (AMD EPYC, Intel Xeon).", "PBEsol permittivity and Born charges by perturbation theory in VASP, 3 runs (8 to 16 atoms): 64 to 111 s each on 16 vCPUs (AMD EPYC, Intel Xeon).", "r²SCAN+rVV10 forces on displaced atoms in VASP, 3 runs (8 to 16 atoms): 120 to 383 s each on 16 vCPUs (AMD EPYC, Intel Xeon).", "r²SCAN+rVV10 relaxation under constant forces in VASP, 2 runs (8 atoms): 95 to 98 s each on 16 vCPUs (AMD EPYC, Intel Xeon).", "PBEsol relaxation under constant forces in VASP, 2 runs (8 atoms): 19 to 20 s each on 16 vCPUs (AMD EPYC).", "LDA relaxation in VASP, 3 runs (8 to 16 atoms): 5 to 37 s each on 16 vCPUs (AMD EPYC, Intel Xeon).", "LDA forces on displaced atoms in VASP, 3 runs (8 to 16 atoms): 17 to 65 s each on 16 vCPUs (AMD EPYC).", "LDA permittivity and Born charges by perturbation theory in VASP (8 atoms): 51 s on 16 vCPUs (AMD EPYC).", "LDA relaxation under constant forces in VASP, 2 runs (8 atoms): 14 to 15 s each on 16 vCPUs (AMD EPYC, Intel Xeon).", "a search with the learned potential PET-MAD, 8 runs (8 atoms): 37 to 58 s each on 32 vCPUs (AMD EPYC, Intel Xeon).", "r²SCAN+rVV10 levels on a fine mesh in VASP (8 atoms): 80 s on 16 vCPUs (Intel Xeon).", "PBEsol levels on a fine mesh in VASP, 4 runs (8 to 16 atoms): 25 to 62 s each on 16 vCPUs (AMD EPYC, Intel Xeon).", "LDA levels on a fine mesh in VASP (8 atoms): 40 s on 16 vCPUs (Intel Xeon).", "HSE06 single point in VASP, 3 runs (8 to 16 atoms): 30 to 140 s each on 32 vCPUs (AMD EPYC).", "dielectric-dependent hybrid single point in VASP (8 atoms): 29 s on 32 vCPUs (Intel Xeon).", "a relaxation with the learned potential PET-MAD (8 atoms): 35 s on 8 vCPUs (Intel Xeon)."]}